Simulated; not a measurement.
{"formula": "Ba5Mg4In", "space_group": "P4/mmm", "property": "orbital make-up of the electronic states", "method": {"name": "r²SCAN, with Löwdin's projections of the states", "program": "our DFT code", "known_error": "In our tests on 61 crystals, our DFT code and VASP agreed within 0.05 eV on a centre and 1 point on a share nine times in ten, but another choice of orbitals often changes a share by 10 to 60% of itself, and typically moves a centre by 0.1 eV, or by 0.3 for an early metal's d and 0.7 for a metal's p."}, "notes": ["Our DFT code projects the states on free atoms' orbitals, made orthogonal by Löwdin's method, and our own script averages over energy, so counts and shares are approximate.", "A shell's centre is the mean energy of the middle 80% of its filled states, over all its element's atoms, and its marks are the means around their 10% and 90% points. Its count includes its share of the bonds, so a formally empty shell has one too.", "Energies are from the Fermi level, and states are counted down to −17 eV. A shell may have gaps between its marks, so its centre is a mean and needn't be a level. Weight in a distant band can pull a mark far out, and the centre too.", "Densities of states are of both spins, and are converged to about 5%, except beside narrow peaks and in dips. Those at the Fermi level are averaged over about 0.1 eV, so beside a steep edge they take in its tail.", "The rest of the states lies in shells that aren't named, such as most elements' outer s, or in no orbital, as between the atoms. Most metals' empty p shells aren't projected on, so their neighbours' counts and shares take in part of that weight.", "The empty d shell of Ba is projected on for the shares, and not for the counts.", "The d shell of Ba is wide enough to take in part of the neighbours' states, so its weight at the Fermi level can be too high.", "These states are calculated without spin–orbit coupling, which would split Ba 5p and In 5p."], "values": {"filled_shells": {"Ba 5p": {"electrons_per_atom": 6.0, "centre_eV": -14.22, "lower_mark_eV": -14.4, "upper_mark_eV": -14.0}, "In 5s": {"electrons_per_atom": 1.7, "centre_eV": -4.96, "lower_mark_eV": -5.6, "upper_mark_eV": -3.4}, "In 5p": {"electrons_per_atom": 2.8, "centre_eV": -0.92, "lower_mark_eV": -4.2, "upper_mark_eV": -0.2}}, "states_at_the_fermi_level_per_eV_per_atom": 0.77, "mean_states_per_eV_per_atom_in_ranges_from_the_fermi_level": {"−1.5 to 0 eV": 0.71, "−0.3 to 0 eV": 0.85, "0 to 0.3 eV": 0.8, "0 to 1.5 eV": 0.77}, "shares_at_the_fermi_level_percent": {"Ba 5d": 61, "In 5p": 11, "the rest": 28}, "states_at_the_fermi_level_per_eV_per_atom_of_its_element": {"Ba 5d": 0.93, "In 5s": 0.036, "In 5p": 0.86}}, "structure": {"cell": {"a": 4.342, "c": 21.883}, "sites": [["Ba", "1a", 0, 0, 0], ["Ba", "2g", 0, 0, 0.203], ["Ba", "2g", 0, 0, 0.4072], ["Mg", "2h", 0.5, 0.5, 0.1006], ["Mg", "2h", 0.5, 0.5, 0.3037], ["In", "1d", 0.5, 0.5, 0.5]], "relaxed_in": "r²SCAN", "starting_structure": "a calculated one from the Alexandria database"}, "ground_state": {"method": "r²SCAN", "program": "our DFT code", "energy_above_hull_meV_per_atom": 49, "magnetic_order": "none"}, "notes_on_the_results": {"notes": ["Within 1.5 eV of the Fermi level the density of states, per eV and atom and averaged over about 0.1 eV, is highest (1.20) at −0.45 eV. It stays above half of that from −0.93 to +0.88 eV. Within 1.5 eV of the Fermi level it is lowest (0.21) at the lower end of that range."]}, "run_times": {"this_property": ["Our DFT code, r²SCAN single point with density of states, 2 runs (10 atoms, 192 k-points, 675-point k-mesh for the density of states): 17 s each on 16 vCPUs (AMD EPYC).", "Of these, the runs added for the analysis of the shells (methods run: r²SCAN) used 4.5 vCPU-minutes.", "Of these, the runs added for the analysis of the Fermi level (methods run: r²SCAN) used 4.5 vCPU-minutes.", "A calculation may also rest on runs that weren't added for it."]}}